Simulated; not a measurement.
{"formula": "PbYbCuSe3", "space_group": "Cmcm", "property": "relaxed structure and formation energy", "method": {"name": "r²SCAN", "program": "dft", "known_error": "On compounds other than oxides and halides in our tests, it missed measured formation enthalpies by 0.06 eV per atom and volumes by 1.6% on average."}, "notes": ["A learned potential took the relaxation's first steps, and DFT finished it. No distortion of lower symmetry was looked for, except any that an order of spins or orbitals brings, so the crystal may be unstable against one.", "The values with spin–orbit coupling rest on a further run, with no atom moved and the spins started along c. All the others leave it out. In our tests on four compounds of Pb, formation energies lay 0.12 eV per atom below measured enthalpies on average without the coupling, and 0.03 below with it.", "The hull is built from a list of measured and predicted phases of these elements, in the same method. Most of those were relaxed by a learned potential and then loosely by DFT, which in a few left the potential's cell as it was.", "In our tests the cohesive energies of 22 transition metals missed by 0.4 eV per atom on average, and a compound carries its elements' errors in proportion.", "Without spin–orbit coupling, which lowers free atoms of Tl, Pb, Bi and Po, the cohesive energy is too high.", "The states at the Fermi level are averaged over about 0.1 eV.", "A label such as Se1 counts that element's sites, in the structure's order.", "The formation energy is relative to fcc Pb, fcc Yb, fcc Cu and trigonal Se.", "r²SCAN binds trivalent Yb too weakly, by about 0.6 eV for each Yb atom beyond its usual error, and divalent YbCl₂ by 0.4, in our tests against measurement. It also puts Yb's filled 4f levels too high, which narrows the gap of a compound of divalent Yb or closes it.", "r²SCAN can give a metal moments that are too large, or that the real one lacks, and can choose the wrong order."], "caution": "Some of these results are doubtful; see the notes after them.", "structure": {"cell": {"a": 4.014, "b": 13.619, "c": 10.598}, "sites": [["Pb", "4c", 0, 0.2403, 0.25], ["Yb", "4a", 0, 0, 0], ["Cu", "4c", 0, 0.5283, 0.25], ["Se", "4c", 0, 0.9232, 0.25], ["Se", "8f", 0, 0.3608, 0.5691]], "relaxed_in": "r²SCAN", "before_relaxation": {"source": "a calculated one from the Materials Project", "space_group": "Cmcm", "cell": {"a": 3.962, "b": 13.96, "c": 10.795}, "sites": [["Pb", "4c", 0, 0.241, 0.25], ["Yb", "4a", 0, 0, 0], ["Cu", "4c", 0, 0.5309, 0.25], ["Se", "4c", 0, 0.9264, 0.25], ["Se", "8f", 0, 0.3571, 0.5754]]}}, "values": {"formation_energy_eV_per_atom": -1.069, "energy_above_hull_meV_per_atom": 13, "cohesive_energy_eV_per_atom": 3.79, "band_gap_eV": 0.0, "states_at_fermi_level_per_eV_per_atom": 0.57, "unenhanced_sommerfeld_coefficient_mJ_per_K2_per_mol_of_atoms": 1.34, "density_g_per_cm3": 7.8, "volume_Å3_per_atom": 24.14, "magnetic_order": "antiferromagnetic", "kind_of_order_is_decided_in_this_method": true, "net_moment_μB_per_formula_unit": 0.0, "formation_energy_with_spin_orbit_eV_per_atom": -1.04, "band_gap_with_spin_orbit_eV": 0.0, "states_at_fermi_level_with_spin_orbit_per_eV_per_atom": 0.7, "dimensions_of_bonding": 3, "is_polar": false, "nearest_neighbours_Å": {"Cu–Se": 2.44, "Yb–Se": 2.85, "Pb–Se": 3.1}, "neighbours": {"Pb": "6 Se (4 at 3.10 and 2 at 3.20 Å) and 2 Cu at 3.52 Å [PbSe₆ trigonal prism; 2 more Se at 3.76 Å]", "Yb": "6 Se (2 at 2.85 and 4 at 2.86 Å) [YbSe₆ octahedron]", "Cu": "4 Se (2 at 2.44 and 2 at 2.47 Å), 4 Yb at 3.35 Å and 2 Pb at 3.52 Å [CuSe₄ tetrahedron, angles 104 to 111°]", "Se1": "2 Cu at 2.47 Å (109° apart), 2 Yb at 2.85 Å and 2 Pb at 3.20 Å", "Se2": "1 Cu at 2.44 Å, 2 Yb at 2.86 Å and 2 Pb at 3.10 Å"}, "lowest_mixture_of_other_formulas": [{"formula": "Yb3Se4", "space_group": "C2/m", "share_of_atoms": 0.389, "formation_energy_eV_per_atom": -2.066, "structure_is_by_analogy": true}, {"formula": "PbSe", "space_group": "Fm-3m", "share_of_atoms": 0.333, "formation_energy_eV_per_atom": -0.676, "structure_is_from": "the Materials Project"}, {"formula": "Cu3Se2", "space_group": "P-42_1m", "share_of_atoms": 0.278, "formation_energy_eV_per_atom": -0.191, "structure_is_from": "the Materials Project"}], "energy_above_that_mixture_meV_per_atom": 13}, "measured": ["Measured on CuYbPbSe3 (orthorhombic): density 8.034 g/cm³ (calculated from X-ray cell).", "Measured on CuYbPbSe3 (orthorhombic): density 8.048 g/cm³ (calculated from X-ray cell)."], "notes_on_the_results": {"notes": ["Through its 6 Se, Pb shares faces with 2 Pb, edges with 2 Yb and 3 Cu, and corners with 8 Yb and 2 Cu. Through its 6 Se, Yb shares edges with 2 Pb, 2 Yb and 4 Cu, and corners with 8 Pb and 2 Yb (Yb–Se–Yb 137°). Through its 4 Se, Cu shares edges with 3 Pb and 4 Yb, and corners with 2 Pb and 2 Cu (Cu–Se–Cu 109°).", "Another structure of this formula, one from the Materials Project in space group Pnma, is level with the crystal, and has nearly the same volume.", "The relaxed crystal is itself among the listed phases, one from the Materials Project, and the Materials Project or the COD lists a sample in its space group.", "In its magnetic order, a distortion shifts atoms by up to 0.04 Å, which is averaged out in the structure that is given.", "With an open 4f shell on Yb, the crystal may really have a gap: in our tests r²SCAN left none in NaYbS₂, to which HSE06 gave 2.2 eV."]}, "run_times": {"relaxation_and_ground_state": ["r²SCAN single point, 3 runs (12 atoms): from 28 s (108 k-points, light settings) to 3.4 min (108 k-points, spin-polarised, light settings) on 4 vCPUs (AMD EPYC), summing to 6.4 min.", "r²SCAN single point, 14 runs (spin-polarised, light settings): from 54 s (12 atoms, 144 k-points) to 11 min (24 atoms, 72 k-points) on 16 vCPUs (AMD EPYC), summing to 49 min.", "r²SCAN relaxation, 3 runs (spin-polarised): from 6.8 min (12 atoms, 144 k-points, 11 steps) to 19 min (24 atoms, 144 k-points, 4 steps) on 16 vCPUs (AMD EPYC), summing to 33 min.", "r²SCAN relaxation (24 atoms, 144 k-points, spin-polarised, 6 steps): 34 min on 32 vCPUs (AMD EPYC).", "r²SCAN relaxation, with its SCF unconverged (24 atoms, 144 k-points, spin-polarised): 7.8 min on 16 vCPUs (AMD EPYC).", "r²SCAN single point with band energies (24 atoms, 144 k-points, bands at 150 k-points, spin-polarised): 11 min on 16 vCPUs (AMD EPYC).", "r²SCAN single point with density of states (24 atoms, 40 k-points, 320-point k-mesh for the density of states, spin-polarised): 3.3 min on 16 vCPUs (AMD EPYC).", "r²SCAN+SOC single point with density of states (24 atoms, 40 k-points, 320-point k-mesh for the density of states): 54 min on 16 vCPUs (AMD EPYC).", "Together these used 60 vCPU-hours."]}}